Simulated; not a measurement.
{"formula": "SrCaFe2As2F2", "space_group": "P4mm", "property": "lattice thermal conductivity", "of": {"temperature_K": 300}, "method": {"name": "the phonons' Boltzmann equation with three-phonon, four-phonon and isotope scattering but none by spins, and wave-like tunnelling between branches, on forces from r²SCAN", "program": "The DFT code, phono3py 4.13 and FourPhonon 1.3, with our own scripts for the force constants", "known_error": "In our test of r²SCAN near 300 K on 44 crystals that are bonded in three dimensions, it lay typically 13% above single crystals' measured values and 50% above polycrystals', and one in ten was off by a factor of 2. None of those was a metal or a magnet, or held hydrogen."}, "notes": ["Sr and Ca are ordered here on sites with like surroundings, over which a real sample may mix them at random. The conductivity is the ordered model's. Scattering by disorder is left out, so the disordered alloy's may be several times lower, above all where it mixes unlike masses.", "The conductivity is a mean over directions, for the perfect lattice as it is at 0 K, whether or not that survives to this temperature.", "The force constants were fitted to the forces in 68 randomly displaced supercells, with Born charges found by perturbation theory with PBEsol+U, on the crystal as relaxed in that, with a U of 3.5 eV on Fe.", "The strongest bonds set the cubic forces' share, which says little of a loosely held atom.", "The carriers' medians are weighted by the heat that each mode carries, and that of the free path needn't be the product of the other two. These medians follow whichever modes still carry the heat, so more scattering can raise them.", "Branches are counted from the lowest at each wavevector.", "The phonons' mesh has 1,183 wavevectors, and a listed mode's share of the heat is that of all its equivalent wavevectors together. The modes nearest Γ also stand for the longer waves that the mesh misses, so their shares, and those of the lowest frequencies, depend on the mesh. The four-phonon rates are sampled at random, so the lifetime and share of a mode that is scattered mostly that way can be far off.", "Tunnelling between branches is in the conductivity, and is left out of the shares of the heat and of the medians.", "An element's sites are numbered in the order in which the structure lists them.", "The heat capacity and the diffusivity too are the vibrations' alone.", "Wavevectors q are in the reciprocal axes of the conventional cell.", "The remaining notes are on the crystal's structure and ground state.", "In square sheets of Fe in tetrahedra, r²SCAN gives moments that are too large, and often a gap. Real crystals with such sheets are mostly metals, with smaller moments or, as in FeSe and LiFeAs, no magnetic order.", "r²SCAN can choose the wrong magnetic order, or give one to a crystal that really has none."], "caution": "The crystal's structure or ground state is in some doubt; see the notes after the results.", "structure": {"cell": {"a": 3.978, "c": 8.791}, "sites": [["Sr", "1a", 0, 0, 0], ["Ca", "1b", 0.5, 0.5, 0.3082], ["Fe", "2c", 0.5, 0, 0.6487], ["As", "1a", 0, 0, 0.488], ["As", "1b", 0.5, 0.5, 0.811], ["F", "2c", 0.5, 0, 0.1664]], "relaxed_in": "r²SCAN", "starting_structure": "a calculated one from the Open Quantum Materials Database"}, "values": {"conductivity_W_per_m_K": 5.6, "conductivity_by_axis_W_per_m_K": {"a": 6.5, "b": 6.5, "c": 3.8}, "isotopically_pure_conductivity_W_per_m_K": 5.6, "conductivity_in_100_nm_grains_W_per_m_K": 4.0, "conductivity_by_axis_within_one_100_nm_grain_W_per_m_K": {"a": 4.8, "b": 4.8, "c": 2.2}, "frequency_below_which_heat_is_carried_in_100_nm_grains_cm-1": {"50%": 81, "90%": 229}, "percent_of_heat_by_the_lowest_three_branches_in_100_nm_grains": 60, "lattice_thermal_diffusivity_mm2_per_s": 2.5, "isochoric_heat_capacity_MJ_per_m3_K": 2.2, "heat_carriers": {"median_free_path_nm": 22, "median_speed_km_per_s": 2.4, "median_lifetime_ps": 9.2, "percent_of_heat_capacity_that_carries_half_the_heat": 1.8}, "frequency_below_which_heat_is_carried_cm-1": {"50%": 65, "90%": 201}, "percent_of_heat_by_frequency_cm-1": {"0 to 50": 38, "50 to 100": 36, "100 to 150": 10, "150 to 200": 5, "200 to 250": 4, "250 to 300": 3, "over 300": 3}, "percent_of_heat_by_branch": {"1": 25, "2": 17, "3": 28, "4": 3, "5": 4, "6": 3, "7 to 24": 20}, "modes_that_carry_the_most_heat": [{"branch": 3, "at": "q = (1/13, 0, 0)", "equivalent_wavevectors": 4, "frequency_cm-1": 32, "speed_km_per_s": 4.9, "lifetime_ps": 58, "percent_of_heat": 5.0}, {"branch": 3, "at": "q = (0, 0, 1/7)", "equivalent_wavevectors": 2, "frequency_cm-1": 23, "speed_km_per_s": 4.3, "lifetime_ps": 140, "percent_of_heat": 3.8}, {"branch": 1, "at": "q = (1/13, 0, 1/7)", "equivalent_wavevectors": 8, "frequency_cm-1": 21, "speed_km_per_s": 2.5, "lifetime_ps": 89, "percent_of_heat": 3.2}, {"branch": 3, "at": "q = (1/13, 0, 1/7)", "equivalent_wavevectors": 8, "frequency_cm-1": 42, "speed_km_per_s": 4.7, "lifetime_ps": 20, "percent_of_heat": 2.5}, {"branch": 3, "at": "q = (1/13, 1/13, 0)", "equivalent_wavevectors": 4, "frequency_cm-1": 44, "speed_km_per_s": 4.7, "lifetime_ps": 28, "percent_of_heat": 1.9}, {"branch": 3, "at": "q = (1/13, 1/13, 1/7)", "equivalent_wavevectors": 8, "frequency_cm-1": 52, "speed_km_per_s": 4.5, "lifetime_ps": 14, "percent_of_heat": 1.5}, {"branch": 1, "at": "q = (1/13, 0, 0)", "equivalent_wavevectors": 4, "frequency_cm-1": 18, "speed_km_per_s": 2.8, "lifetime_ps": 53, "percent_of_heat": 1.5}, {"branch": 1, "at": "q = (1/13, 0, 2/7)", "equivalent_wavevectors": 8, "frequency_cm-1": 32, "speed_km_per_s": 2.7, "lifetime_ps": 45, "percent_of_heat": 1.4}], "heat_capacity_weighted_anharmonic_linewidth_percent_of_frequency": 1.2, "cubic_forces_at_classical_thermal_displacements_percent_of_harmonic": 20, "four_phonon_percent_of_heat_carrying_phonons_scattering": 16, "tunnelling_percent_of_conductivity": 3}, "ground_state": {"method": "r²SCAN", "program": "dft", "energy_above_hull_meV_per_atom": 4, "magnetic_order": "antiferromagnetic"}, "notes_on_the_results": {"notes": ["The forces are those of the antiferromagnetic state that was calculated, at 0 K. Its spins then have less symmetry than the crystal, so the fit averages the force constants over their domains, and misses the harmonic forces by 7.6%. Heat that the spins carry is left out, and so is their scattering of phonons. That scattering would lower the lattice's part, above all where the spins are disordered. In our test at 300 K, MnF₂, MnO and MnTe, and NiO and Fe₂O₃ with a U, came out at 0.7 to 1.4 times their measured conductivities, but Cr₂O₃ at 3.4 times.", "The conductivity would be 22% higher without four-phonon scattering, and 2% lower in the relaxation-time approximation.", "Our own correction for the longest sound waves, which phono3py's mesh samples poorly, gives 10% of the conductivity.", "The grains' walls are taken to scatter every phonon. The conductivity in grains includes 0.15 W/(m K) of tunnelling, which was calculated again with the walls' scattering added to the modes' widths. The values by axis within one grain include tunnelling.", "By the fitted force constants, the lowest optical mode at Γ is 89 cm⁻¹, moving the atoms mostly perpendicular to c, with 35% of its kinetic energy on Sr, 22% on Fe, 21% on As (20% on As1) and 12% on F; and the lowest mode of the waves that double the cell, at Z, is 49 cm⁻¹, moving the atoms mostly perpendicular to c, with 47% of its kinetic energy on As (25% on As2 and 23% on As1) and 42% on Fe. A mode can be low because its atoms are heavy, so these shares needn't show which atom is held most loosely.", "A separate calculation of its harmonic spectrum, by frozen waves, found no imaginary mode at its own wavevectors.", "The remaining notes are on the crystal's structure and ground state.", "In its magnetic order, a distortion strains the crystal by up to 1.5%, which is averaged out in the structure that is given."]}, "run_times": {"this_property": ["Drawing of randomly displaced supercells: 1 s on 4 vCPUs (AMD EPYC).", "r²SCAN single point, 72 runs (spin-polarised): from 25 s (48 atoms, 18 k-points) to 5.4 min (80 atoms, 48 k-points) on 16 vCPUs, summing to 2.2 h.", "PBEsol+U single point, 5 runs (16 atoms, spin-polarised): from 15 s (32 k-points) to 78 s (147 k-points) on 4 vCPUs (AMD EPYC), summing to 2.6 min.", "PBEsol+U single point (16 atoms, 192 k-points, spin-polarised): 21 s on 16 vCPUs (AMD EPYC).", "PBEsol+U search for the lowest filling of the orbitals (16 atoms, 9 k-points, spin-polarised, light settings): 28 s on 4 vCPUs (AMD EPYC).", "PBEsol+U relaxation (16 atoms, 64 k-points, spin-polarised, 5 steps): 17 s on 16 vCPUs (AMD EPYC).", "PBEsol+U single point with band energies, 3 runs (16 atoms, 147 k-points, spin-polarised): from 21 s (bands at 24 k-points) to 47 s (bands at 95 k-points) on 16 vCPUs (AMD EPYC), summing to 90 s.", "PBEsol+U DFPT permittivity and Born charges with their ground state (16 atoms, 147 k-points, 392-point k-mesh for the density and further k-points of its own for the field's response, spin-polarised): 3.1 min on 32 vCPUs (AMD EPYC).", "phono3py and FourPhonon, phonon Boltzmann transport with three-phonon scattering and randomly sampled four-phonon processes, after a fit of force constants to given forces (8 atoms, 1,183 three-phonon q-points): 2.1 min on 16 vCPUs (AMD EPYC).", "Together these used 38 vCPU-hours."]}}